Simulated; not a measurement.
{"formula": "Ca4Mn3O3(BO3)3(CO3)", "space_group": "P6_3", "property": "piezoelectric response", "method": {"name": "r²SCAN+U (U = 1.7 eV on Mn), from the Berry phases and stresses of strained cells, the Born charges and the vibrations at Γ, at 0 K, with those charges from Berry phases, and with the electronic permittivity in HSE06, in its magnetic order", "program": "dft", "known_error": "In our tests of r²SCAN on three crystals like wurtzite, d₃₃ was 2 to 20% from the measured one, and a soft crystal's coefficients, or those whose electrons' and atoms' parts largely cancel, can be much further off; none of those tests was on a magnet."}, "notes": ["Perturbation theory here doesn't take r²SCAN with spin, so the electronic permittivity, on which k² and g rest in part, is HSE06's. In our tests HSE06's electronic permittivity was 5% below the measured one in MnO, and 7 to 25% below PBEsol+U's in four oxides.", "The coefficients are the independent ones of one domain, in Voigt's notation, with x along a and y in the plane of a and b. e is for a held strain, and d for a free crystal. Both change sign in the inverted crystal.", "The remaining notes are on the crystal's structure and ground state.", "In our tests on oxides, the gap in r²SCAN with a U missed measured ones by 0.5 eV on average, and was about as often too wide as too narrow.", "r²SCAN+U can choose the wrong magnetic order, or give one to a crystal that really has none."], "values": {"largest_longitudinal_e_C_per_m2": 0.32, "largest_longitudinal_d_pC_per_N": 1.2, "largest_shear_d_pC_per_N": 1.0, "size_of_hydrostatic_d_pC_per_N": 2.4, "largest_longitudinal_g_mV_m_per_N": 12.3, "largest_thickness_coupling_k2_percent": 0.5, "largest_shear_thickness_coupling_k2_percent": 0.1, "largest_clamped_film_e31f_C_per_m2": 0.14, "largest_harvesting_figure_GPa": 0.21, "e_C_per_m2": {"e14": -0.03, "e15": -0.07, "e31": -0.25, "e33": -0.32}, "d_pC_per_N": {"d14": -0.4, "d15": -1.0, "d31": -0.6, "d33": -1.2}, "elastic_constants_GPa": {"C11": 198, "C12": 78.4, "C13": 68.5, "C33": 197, "C44": 66.8}}, "structure": {"cell": {"a": 10.61, "c": 5.897}, "sites": [["Ca", "2b", "1/3", "2/3", 0], ["Ca", "6c", 0.132, 0.3017, 0.0039], ["Mn", "6c", 0.0007, 0.5003, 0.7529], ["B", "6c", 0.2175, 0.4482, 0.5029], ["C", "2a", 0, 0, 0.1851], ["O", "6c", 0.0521, 0.1386, 0.6812], ["O", "6c", 0.0835, 0.6848, 0.5006], ["O", "6c", 0.0935, 0.6206, 0.0035], ["O", "6c", 0.1675, 0.4697, 0.2976], ["O", "6c", 0.1711, 0.4737, 0.7083]], "relaxed_in": "r²SCAN+U (U = 1.7 eV on Mn)", "starting_structure": "a calculated one from the Materials Project"}, "ground_state": {"method": "r²SCAN+U", "program": "dft", "energy_above_hull_meV_per_atom": 0, "magnetic_order": "ferromagnetic"}, "notes_on_the_results": {"notes": ["The longitudinal e is largest in size along c, at −0.32 C/m². Of that, +0.04 comes from the electrons with the atoms held, and −0.36 from the atoms' shifts.", "A plate's most nearly longitudinal thickness vibration has a coupling k² of up to 0.5%, with the plate's normal along c. Along it, the static permittivity with the cell held is 10.9, and the stiffness against stretching is 197 GPa. A shear thickness vibration's k² is up to 0.1%, with the normal along any direction normal to c. Its motion is along (x, y, z) = (0.00, 0.00, 1.00) if the normal lies along x, with an e of 0.07 C/m² in size and a stiffness at zero field of 66.8 GPa. The static permittivity along that normal is 9.1.", "In a film that its substrate holds in the plane, the transverse coefficient e₃₁,f, which is the charge on its faces for a stretch in the plane, is up to 0.14 C/m² in size, with the film's normal along c. With that normal, e₃₁,f is −0.14 C/m² for any stretch in the plane. Of the −0.14, −0.03 comes from the electrons with the atoms held, and −0.11 from the atoms' shifts, to which the vibration at 1220 cm⁻¹ (75% B and 24% O, by kinetic energy) gives −0.12. The harvesting figure e₃₁,f²/ε is up to 0.21 GPa, with the normal along c, where the film's relative permittivity is 11.0.", "In size, the largest longitudinal d is 1.2 pC/N, along c. The largest voltage coefficient g of a plate with electrodes on its faces, which is d over the free crystal's permittivity, both along its normal, is 12.3 mV m/N, along any direction 17° from c. The largest shear coefficient of any cut is 1.0 pC/N in size, with the field along any direction normal to c, and the shear in a plane that contains the field. The hydrostatic coefficient, which is the polarisation that an equal pressure on all sides gives, is 2.4 pC/N in size. For a field along the polar axis, in whichever sense gives the larger result, the least of the three principal strain coefficients is 0.6 pC/N. That is no further from zero than its error of 0.8 pC/N, so its sign isn't settled.", "For comparison, the crystal was relaxed again and calculated wholly in PBEsol, with a U of 3.9 eV on Mn. Its volume there is 0.5% smaller. Its gap on the k-mesh is then 1.63 eV. That gives a largest longitudinal e of 0.40 C/m² and d of 1.5 pC/N. That relaxation, and any run in PBEsol with phonons or Berry phases, count in this record's times, but not in its values."]}, "run_times": {"this_property": ["r²SCAN+U finite-difference Γ-point phonons with their ground state (52 atoms, 45 k-points, spin-polarised): 38 min on 16 vCPUs (Intel Xeon).", "r²SCAN+U single point with Berry-phase polarisation, 58 runs (52 atoms, spin-polarised): from 38 s to 3.8 min (both of those: 45 k-points) on 16 vCPUs, summing to 85 min.", "HSE06 single point (52 atoms, 12 k-points, spin-polarised): 6.6 min on 16 vCPUs (Intel Xeon).", "HSE06 DFPT permittivity and Born charges with their ground state (52 atoms, 12 k-points, further k-points of its own for the field's response, spin-polarised): 11 min on 32 vCPUs (Intel Xeon).", "PBEsol+U single point, 3 runs (52 atoms, spin-polarised): from 62 s (36 k-points) to 2.1 min (112 k-points) on 4 vCPUs, summing to 5.0 min.", "PBEsol+U search for the lowest filling of the orbitals (52 atoms, 12 k-points, spin-polarised, light settings): 1.9 min on 4 vCPUs (Intel Xeon Platinum 8375C).", "PBEsol+U relaxation (52 atoms, 36 k-points, spin-polarised, 6 steps): 45 s on 16 vCPUs (AMD EPYC).", "PBEsol+U single point with band energies (52 atoms, 112 k-points, bands at 37 k-points, spin-polarised): 3.1 min on 4 vCPUs (Intel Xeon 6975P-C).", "PBEsol+U single point with band energies (52 atoms, 112 k-points, bands at 49 k-points, spin-polarised): 62 s on 16 vCPUs (AMD EPYC).", "PBEsol+U single point with band energies (52 atoms, 112 k-points, bands at 21 k-points, spin-polarised): 5 s on one H100 GPU.", "PBEsol+U DFPT Γ-point phonons, permittivity and Born charges with their ground state (52 atoms, 45 k-points, further k-points of its own for the field's response, spin-polarised): 8.2 min on 16 vCPUs (AMD EPYC).", "PBEsol+U single point with Berry-phase polarisation, 5 runs (52 atoms, 96 k-points, spin-polarised): 24 s to 3.0 min each on 16 vCPUs, summing to 7.5 min.", "Together these used 46 vCPU-hours and 5 s of an H100."]}}